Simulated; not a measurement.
{"formula": "Ti2Ge", "space_group": "I4/mmm", "property": "Bader charges", "method": {"name": "r²SCAN, with Bader's analysis of the density", "program": "our DFT code", "known_error": "In our tests on over 100 crystals, our DFT code's and VASP's mean charges of an element differed by 0.01 e in the median, and by about 0.3 e at most, in perchlorates, where our DFT code's match a calculation with all the electrons."}, "notes": ["Sites are numbered by element in the order of the structure's list, and are given only where an element's atoms differ by 0.05 e or more.", "A Bader charge is not an oxidation state: in a salt it's usually smaller, and in an alloy it also counts how the atoms share the space.", "Our own script averages the atoms' charges, and gives any maximum of the density on a bond between two like atoms of a non-metal or metalloid to those atoms.", "Electrons between the atoms, as in an electride, count as an atom's unless the density has a maximum there.", "The remaining notes are on the crystal's structure and ground state.", "r²SCAN can give a metal moments that are too large, or that the real one lacks, and can choose the wrong order."], "caution": "The crystal's structure or ground state is in some doubt; see the notes after the results.", "structure": {"cell": {"a": 3.694, "c": 14.324}, "sites": [["Ti", "4c", 0, 0.5, 0], ["Ti", "4e", 0, 0, 0.1776], ["Ge", "4e", 0, 0, 0.3611]], "relaxed_in": "r²SCAN", "starting_structure": "a calculated one from the Alexandria database"}, "values": {"mean_charges_e": {"Ti": 0.95, "Ge": -1.91}, "charges_of_unlike_sites_e": {"Ti1": 0.69, "Ti2": 1.22}, "mean_basin_volumes_Å3": {"Ti": 12.3, "Ge": 24.2}}, "ground_state": {"method": "r²SCAN", "program": "our DFT code", "energy_above_hull_meV_per_atom": 24, "magnetic_order": "antiferromagnetic"}, "notes_on_the_results": {"notes": ["The remaining notes are on the crystal's structure and ground state.", "The crystal lies 24 meV per atom above another structure of this formula, one from Alexandria in space group P-62m.", "In its magnetic order, a distortion shifts atoms by up to 0.02 Å, which is averaged out in the structure that is given."]}, "run_times": {"this_property": ["Our DFT code, r²SCAN single point with Bader charges (24 atoms, 294 k-points, spin-polarised): 1.8 min on 16 vCPUs (AMD EPYC)."]}}